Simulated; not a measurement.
{"material": "ZrO2 with Y on 3.12% of the cation sites, Gd on 3.12% of the cation sites and compensating vacancies on 1.56% of the O sites, stress-free", "series": ["ZrO2 with 1 X on cation sites, 1 Gd on cation sites and 1 anion vacancy, in a cell of 32 formula units, stress-free: the element X changes", "Fluorite oxides with 1 Y on cation sites, 1 Gd on cation sites and 1 anion vacancy, in a cell of 32 formula units, stress-free: the host changes", "ZrO2 with 1 Y on cation sites, 1 X on cation sites and 1 anion vacancy, in a cell of 32 formula units, stress-free: the element X changes", "ZrO2 with n Y on cation sites, n Gd on cation sites and n anion vacancies, in a cell of 32 formula units, stress-free: the number n changes"], "method": "Plane-wave PAW DFT in our DFT code, with static nuclei, in a neutral periodic cell of 32 formula units, Zr30YGdO63. Structures were searched with the learned potential PET-MAD, which also proposed the steps, and relaxed on r²SCAN+rVV10's forces at the k-point (¼, ¼, ¼). Values in r²SCAN, PBEsol and LDA are each relaxed again in that functional, on its own lattice, and HSE06's are single points on the r²SCAN+rVV10 structures. Energies, gaps and charges are taken on four k-points that include Γ, after a search for lower electronic states, which also tries spin in the main method, and in the others if the gap is narrow. A gap is between the last filled and the first empty level there, a defect's included. The smooth cutoff is centred at 570 eV, or 510 eV in HSE06. The cell's edges are free and its angles held. The polar phase's long axis is a, its polar and spacer layers alternate along b, and its polar axis is c. Space groups are those of the pure oxides. The starting state was tested for a plateau by relaxing its atoms further, towards 0.001 eV/Å, and then its cell if they moved, and any fall of over 0.5 meV per formula unit was kept. The reversed states and any minimum on a route weren't tested so. The cations are in one fixed quasi-random arrangement. The 4f shell of Gd is held in the core. Coordinations are Hoppe's effective ones, with their weighted bond lengths. The dopants' and vacancies' sites aren't searched again in the reversed state, so it can differ in energy. Uniform reversal is a climbing elastic band on which the rows of anions along c are held in step, as is the ions' net shift along a and b. The atoms are otherwise free. A barrier is its top over the starting state. That top wasn't tested for a second unstable direction, so a lower way may lie beside it. The polarisation is half the charge that a reversal moves along c, by Berry phases. Those phases, and the images' and the reversed state's energies, are at (¼, ¼, ¼). The steepest slope is the field along c at which the band's own path would run downhill throughout. Nothing is relaxed in a field, so it only estimates the intrinsic coercive field. Real films switch by nuclei and moving walls, at lower fields. The free path holds no atoms, and its barrier depends on the cell's size. It was searched with PET-MAD, on which its way between the saddles rests. The other methods have only the saddle that is highest in the main one.", "known_errors": ["The checks against measurements give mean differences, for r²SCAN+rVV10 unless another method is named. Our marks were set beforehand. A value's is in brackets, and changes between compositions or stresses have to be within 50% of their size, with 80% going the right way.", "The polarisation by the tetragonal route, against spontaneous ones inferred from Y-doped HfO2 films: 12% off on 3 values (mark 20%). This met our marks.", "That polarisation, against √3 times the remanent one of (111) HfO2 films with Ce, Y or Zr: 2.1 times as large on 5 values (mark 20%); the changes are 46% off; 2 of 2 go the right way. This missed our marks. A remanent value counts only the part of a film that is polar and switches.", "The steepest slope of a uniform reversal's energy against its polarisation, on the route where it's least, against the coercive fields along c of (111) HfO2 films with Ce, Y or Zr: 7.7 times as large on 5 values (mark 50%). This missed our marks. Films switch by nuclei and moving walls.", "Barriers have no measured values. Other dopants weren't checked, nor the effects of vacancies or strain.", "VASP's r²SCAN+rVV10 differs by 4% on 22 barriers (of 74 meV per formula unit on average).", "In undoped crystals, on 24 barriers (of 106 meV per formula unit on average), the differences from the RPA are 5% for r²SCAN+rVV10, 7% for r²SCAN, 5% for PBEsol, 9% for LDA and 12% for HSE06.", "The free path is searched twice, the second time harder, and the lower sound one is kept. ", "Our DFT code warns that the Berry phases' mesh is coarse, but 2×2×4 k-points changed 15 polarisations by 0.3% at most.", "Another quasi-random arrangement of the dopants changed 48 uniform barriers by 11% on average, and 37 meV per formula unit at most."], "starting_state": {"r²SCAN+rVV10": {"a_b_c_A": [5.284, 5.077, 5.112], "volume_per_cation_site_A3": 34.29, "by_element": {"Y": {"coordination": 6.7, "bond_A": 2.27, "bader_charge_e": 2.25}, "Zr": {"coordination": 6.6, "bond_A": 2.144, "bader_charge_e": 2.69}, "Gd": {"coordination": 6.1, "bond_A": 2.295, "bader_charge_e": 2.18}, "O": {"coordination": 3.4, "bond_A": 2.148, "bader_charge_e": -1.35}}, "mean_anion_shifts_from_fluorite_A": {"tetragonal_along_a": 0.347, "polar_along_c": 0.27, "antipolar_along_c": 0.265}}, "gap_eV": {"r²SCAN+rVV10": 3.71, "HSE06": 4.8}}, "uniform_reversal": {"by the tetragonal structure": {"motion": "The threefold oxygens go back through their fluorite sites, and the same layers end polar.", "barrier_meV_per_formula_unit": {"r²SCAN+rVV10": 32.8, "r²SCAN": 32.6, "PBEsol": 31.7, "HSE06": 32.3}, "polarisation_uC_per_cm2": {"r²SCAN+rVV10": 47.8, "r²SCAN": 46.0, "PBEsol": 48.6, "LDA": 50.0}, "steepest_slope_as_a_field_there_and_back_MV_per_cm": {"r²SCAN+rVV10": [7.7, 5.4], "r²SCAN": [7.6, 5.3], "PBEsol": [7.5, 5.5], "LDA": [8.5, 7.8]}, "reversed_state's_energy_meV_per_formula_unit": {"r²SCAN+rVV10": 17.2, "r²SCAN": 16.7, "PBEsol": 15.5, "LDA": 15.4}, "r²SCAN+rVV10": {"tetragonal_minimum": "yes", "anions'_mean_travel_against_the_cations_A": 0.527, "effective_charge_of_an_anion_over_that_travel_e": -1.97, "images": {"charge_switched_uC_per_cm2": [0.0, 6.3, 12.4, 18.3, 23.8, 35.3, 46.7, 57.7, 66.6, 74.7, 82.4, 89.3, 95.7], "energy_meV_per_formula_unit": [0.0, 4.7, 14.3, 22.2, 24.8, 17.1, 9.5, 16.9, 28.1, 32.7, 28.7, 21.0, 17.2], "largest_force_left_eV_per_A": 0.06}}, "top": {"r²SCAN+rVV10": {"a_b_c_A": [5.247, 5.108, 5.117], "volume_per_cation_site_A3": 34.29, "by_element": {"Y": {"coordination": 7.0, "bond_A": 2.273, "bader_charge_e": 2.25}, "Zr": {"coordination": 6.4, "bond_A": 2.14, "bader_charge_e": 2.69}, "Gd": {"coordination": 6.5, "bond_A": 2.291, "bader_charge_e": 2.19}, "O": {"coordination": 3.3, "bond_A": 2.147, "bader_charge_e": -1.35}}, "mean_anion_shifts_from_fluorite_A": {"tetragonal_along_a": 0.293, "polar_along_c": -0.135, "antipolar_along_c": -0.108}}, "gap_eV": {"r²SCAN+rVV10": 4.0, "HSE06": 5.1}}}, "with the layers changing roles": {"motion": "The spacer layers turn polar as the polar ones turn into spacers. Halfway is the Pbcn structure, or the tetragonal one where the antipolar shift vanishes.", "barrier_meV_per_formula_unit": {"r²SCAN+rVV10": 33.0, "r²SCAN": 32.4, "PBEsol": 32.3, "HSE06": 32.5}, "polarisation_uC_per_cm2": {"r²SCAN+rVV10": 47.4, "r²SCAN": 45.3, "PBEsol": 48.0, "LDA": 49.6}, "steepest_slope_as_a_field_there_and_back_MV_per_cm": {"r²SCAN+rVV10": [7.6, 5.5], "r²SCAN": [7.6, 5.3], "PBEsol": [7.5, 5.4], "LDA": [8.4, 6.8]}, "reversed_state's_energy_meV_per_formula_unit": {"r²SCAN+rVV10": 16.2, "r²SCAN": 15.5, "PBEsol": 16.3, "LDA": 17.3}, "antipolar_shift_near_halfway_A": {"r²SCAN+rVV10": 0.02, "r²SCAN": 0.02, "PBEsol": 0.02, "LDA": 0.02}, "r²SCAN+rVV10": {"anions'_mean_travel_against_the_cations_A": 0.523, "effective_charge_of_an_anion_over_that_travel_e": -1.97, "images": {"charge_switched_uC_per_cm2": [0.0, 3.0, 6.1, 9.2, 12.3, 15.5, 18.7, 22.3, 26.0, 30.1, 34.3, 39.7, 44.0, 51.4, 56.1, 60.5, 64.8, 68.6, 72.3, 75.7, 79.0, 82.4, 85.6, 88.7, 91.7, 94.7], "energy_meV_per_formula_unit": [0.0, 1.2, 4.3, 8.7, 13.8, 18.8, 23.0, 25.8, 26.7, 25.6, 22.7, 19.2, 15.6, 15.4, 18.8, 23.8, 28.4, 31.7, 33.0, 32.6, 30.6, 27.3, 23.5, 20.0, 17.3, 16.2], "largest_force_left_eV_per_A": 0.08}}, "top": {"r²SCAN+rVV10": {"a_b_c_A": [5.249, 5.11, 5.113], "volume_per_cation_site_A3": 34.29, "by_element": {"Y": {"coordination": 7.3, "bond_A": 2.286, "bader_charge_e": 2.25}, "Zr": {"coordination": 6.3, "bond_A": 2.138, "bader_charge_e": 2.69}, "Gd": {"coordination": 6.3, "bond_A": 2.293, "bader_charge_e": 2.19}, "O": {"coordination": 3.2, "bond_A": 2.145, "bader_charge_e": -1.35}}, "mean_anion_shifts_from_fluorite_A": {"tetragonal_along_a": 0.292, "polar_along_c": -0.121, "antipolar_along_c": 0.113}}, "gap_eV": {"r²SCAN+rVV10": 3.99, "HSE06": 5.09}}}, "across the cation planes": {"motion": "The threefold oxygens go on through a plane of cations, by the Pbcm structure. That moves charge the opposite way to the other two routes.", "barrier_meV_per_formula_unit": {"r²SCAN+rVV10": 130.6, "r²SCAN": 142.1, "PBEsol": 134.1, "LDA": 132.1, "HSE06": 161.7}, "polarisation_uC_per_cm2": {"r²SCAN+rVV10": 66.4, "r²SCAN": 67.7, "PBEsol": 66.3, "LDA": 66.6}, "steepest_slope_as_a_field_there_and_back_MV_per_cm": {"r²SCAN+rVV10": [15.0, 14.0], "r²SCAN": [15.6, 15.0], "PBEsol": [15.5, 14.7], "LDA": [15.8, 14.7]}, "reversed_state's_energy_meV_per_formula_unit": {"r²SCAN+rVV10": 2.6, "r²SCAN": 2.7, "PBEsol": 2.4, "LDA": 2.2}, "r²SCAN+rVV10": {"anions'_mean_travel_against_the_cations_A": 0.717, "effective_charge_of_an_anion_over_that_travel_e": -2.01, "images": {"charge_switched_uC_per_cm2": [0.0, 8.3, 19.0, 32.1, 48.3, 66.2, 83.9, 99.9, 113.8, 124.6, 132.7], "energy_meV_per_formula_unit": [0.0, 7.5, 36.5, 76.9, 114.2, 130.6, 114.8, 75.8, 34.7, 9.6, 2.6], "largest_force_left_eV_per_A": 0.08}}, "top": {"r²SCAN+rVV10": {"a_b_c_A": [5.315, 5.022, 5.021], "volume_per_cation_site_A3": 33.5, "by_element": {"Y": {"coordination": 6.6, "bond_A": 2.276, "bader_charge_e": 2.24}, "Zr": {"coordination": 6.1, "bond_A": 2.126, "bader_charge_e": 2.67}, "Gd": {"coordination": 6.0, "bond_A": 2.31, "bader_charge_e": 2.19}, "O": {"coordination": 3.1, "bond_A": 2.119, "bader_charge_e": -1.34}}, "mean_anion_shifts_from_fluorite_A": {"tetragonal_along_a": 0.357, "polar_along_c": 0.618, "antipolar_along_c": 0.618}}, "gap_eV": {"r²SCAN+rVV10": 3.64, "HSE06": 4.67}}}}, "easiest_uniform_route": {"r²SCAN+rVV10": "by the tetragonal structure or with the layers changing roles (within 2 meV)", "r²SCAN": "with the layers changing roles or by the tetragonal structure (within 2 meV)", "PBEsol": "by the tetragonal structure or with the layers changing roles (within 2 meV)", "HSE06": "by the tetragonal structure or with the layers changing roles (within 2 meV)"}, "lowest_free_path_found": {"search": "PET-MAD relaxed 14 paths, towards 3 reversed states. The one that was kept, by its r²SCAN+rVV10 top, began as the route with the layers changing roles, taken as a moving front. It has 2 high summits in PET-MAD, of which r²SCAN+rVV10 refined 1.", "barrier_meV_per_formula_unit": {"r²SCAN": 28.5, "PBEsol": 28.4, "LDA": 25.0, "HSE06": 27.9}, "r²SCAN+rVV10": {"barrier_eV_per_cell": 0.92, "barrier_over_the_lowest_uniform_one": 0.88, "rows_of_oxygen_at_the_top": {"under a fifth of the way": 0, "on their way": 8, "over four fifths of the way": 8}}, "top": {"r²SCAN+rVV10": {"a_b_c_A": [5.249, 5.109, 5.116], "volume_per_cation_site_A3": 34.3, "by_element": {"Y": {"coordination": 7.5, "bond_A": 2.299, "bader_charge_e": 2.26}, "Zr": {"coordination": 6.4, "bond_A": 2.139, "bader_charge_e": 2.69}, "Gd": {"coordination": 6.2, "bond_A": 2.3, "bader_charge_e": 2.19}, "O": {"coordination": 3.3, "bond_A": 2.146, "bader_charge_e": -1.35}}, "mean_anion_shifts_from_fluorite_A": {"tetragonal_along_a": 0.297, "polar_along_c": -0.123, "antipolar_along_c": 0.124}}, "gap_eV": {"r²SCAN+rVV10": 4.0, "HSE06": 5.1}}}, "changes": {"from": "ZrO2, stress-free", "the barrier to uniform reversal by the tetragonal structure, in meV per formula unit": {"r²SCAN+rVV10": -9.4, "r²SCAN": -8.2, "PBEsol": -9.8, "HSE06": -8.8, "methods_agree_on_the_sign": "yes"}, "the barrier to uniform reversal with the layers changing roles, in meV per formula unit": "Not compared, as the two cases' bands pass by different structures halfway.", "the barrier to uniform reversal across the cation planes, in meV per formula unit": {"r²SCAN+rVV10": 1.5, "r²SCAN": -0.3, "PBEsol": -0.7, "LDA": 1.4, "HSE06": -2.1, "methods_agree_on_the_sign": "too close to tell"}, "the barrier on the lowest free path found, in meV per formula unit": {"r²SCAN+rVV10": -13.3, "r²SCAN": -12.3, "PBEsol": -13.2, "LDA": -13.3, "HSE06": -13.0, "methods_agree_on_the_sign": "yes", "note": "The two paths lead to different reversed states, by different routes, which the methods can rank differently. The two paths differ in kind, as only one has its rows in step at its top."}, "the polarisation that reverses by the tetragonal structure, in μC/cm²": {"r²SCAN+rVV10": -5.9, "r²SCAN": -5.7, "PBEsol": -5.9, "LDA": -6.4, "methods_agree_on_the_sign": "yes"}, "the polarisation that reverses across the cation planes, in μC/cm²": {"r²SCAN+rVV10": -0.1, "r²SCAN": -0.1, "PBEsol": 0.1, "LDA": 0.5, "methods_agree_on_the_sign": "too close to tell"}}, "r²SCAN+rVV10_structure_at_the_top_by_the_tetragonal_structure": {"cell_A": [[10.495, 0.0, 0.0], [0.0, 10.216, 0.0], [0.0, 0.0, 10.233]], "fractional_positions": {"Y": "0.9897 0.0061 0.0251", "Zr": "0.9902 0.0061 0.5292; 0.0146 0.2443 0.2784; 0.0025 0.2538 0.7757; 0.9935 0.5090 0.0289; 0.9908 0.5038 0.5251; 0.0118 0.7515 0.2735; 0.0057 0.7464 0.7768; 0.2558 0.0027 0.2754; 0.2555 0.0009 0.7722; 0.2344 0.2363 0.0103; 0.2409 0.2436 0.5301; 0.2559 0.5069 0.7792; 0.2421 0.7522 0.0239; 0.2401 0.7420 0.5277; 0.4920 0.0051 0.0257; 0.4891 0.0039 0.5261; 0.5131 0.2400 0.2839; 0.5008 0.2506 0.7791; 0.5111 0.5116 0.0150; 0.4926 0.5051 0.5255; 0.5107 0.7424 0.2763; 0.5035 0.7520 0.7722; 0.7636 0.0077 0.2819; 0.7566 0.0073 0.7765; 0.7369 0.2470 0.0320; 0.7405 0.2442 0.5322; 0.7618 0.5052 0.2776; 0.7598 0.5086 0.7773; 0.7420 0.7553 0.0252; 0.7417 0.7455 0.5250", "Gd": "0.2509 0.5062 0.2785", "O": "0.1442 0.1237 0.1500; 0.1070 0.1075 0.3960; 0.1415 0.1120 0.6457; 0.1108 0.1267 0.8931; 0.1084 0.3695 0.1306; 0.1587 0.3488 0.3886; 0.0831 0.3581 0.6274; 0.1570 0.3651 0.8765; 0.1401 0.6259 0.1371; 0.1042 0.6197 0.4005; 0.1435 0.6108 0.6471; 0.1067 0.6179 0.8940; 0.0978 0.8645 0.1372; 0.1737 0.8556 0.3775; 0.0829 0.8566 0.6255; 0.1575 0.8631 0.8778; 0.3905 0.1556 0.1437; 0.3575 0.1333 0.4016; 0.3927 0.1313 0.6524; 0.3539 0.1253 0.8960; 0.4185 0.3881 0.3734; 0.3380 0.3855 0.6358; 0.3985 0.3782 0.9079; 0.4004 0.6190 0.1454; 0.3662 0.6445 0.4068; 0.3933 0.6293 0.6533; 0.3592 0.6319 0.8990; 0.3369 0.8996 0.1200; 0.4233 0.8998 0.3649; 0.3363 0.8875 0.6246; 0.4080 0.8885 0.8754; 0.6399 0.1121 0.1519; 0.6124 0.1104 0.4044; 0.6388 0.1179 0.6533; 0.6003 0.1297 0.9032; 0.5736 0.3618 0.1329; 0.6713 0.3533 0.3771; 0.5841 0.3598 0.6316; 0.6538 0.3775 0.8879; 0.6514 0.6167 0.1430; 0.6089 0.6085 0.3940; 0.6434 0.6144 0.6441; 0.6103 0.6286 0.8913; 0.5790 0.8540 0.1220; 0.6696 0.8521 0.3705; 0.5836 0.8584 0.6243; 0.6543 0.8747 0.8829; 0.8847 0.1472 0.1554; 0.8606 0.1388 0.4046; 0.8919 0.1366 0.6509; 0.8481 0.1434 0.8966; 0.8350 0.3985 0.1189; 0.9197 0.3981 0.3677; 0.8349 0.3927 0.6262; 0.9126 0.3982 0.8738; 0.8973 0.6368 0.1518; 0.8562 0.6354 0.4015; 0.8930 0.6362 0.6498; 0.8566 0.6365 0.9020; 0.8322 0.8918 0.1302; 0.9207 0.8979 0.3715; 0.8284 0.8995 0.6156; 0.9027 0.8882 0.8645"}}, "run_times": ["tighter r²SCAN+rVV10 relaxations of the phases in our DFT code, 12 runs (95 atoms): 48 to 104 s each on 8 vCPUs (AMD EPYC 9755).", "one route's r²SCAN+rVV10 relaxations and elastic bands in our DFT code, with starts and steps from PET-MAD, 3 runs (95 atoms): 1,201 to 2,039 s each on 8 vCPUs (AMD EPYC 9755).", "a search for paths with PET-MAD, and its r²SCAN+rVV10 saddles in our DFT code, 2 runs (95 atoms): 1,058 to 2,308 s each on 16 vCPUs (Intel Xeon 6975P-C, Intel Xeon Platinum 8488C).", "r²SCAN+rVV10 single points in our DFT code, with a search for lower electronic states and Bader charges (95 atoms): 1,842 s on 8 vCPUs (Intel Xeon 6975P-C).", "the phases, bands and saddle relaxed again in r²SCAN, in our DFT code, with steps from PET-MAD (95 atoms): 1,958 s on 8 vCPUs (AMD EPYC 9755).", "tighter r²SCAN relaxations of the phases in our DFT code (95 atoms): 515 s on 8 vCPUs (Intel Xeon Platinum 8124M).", "r²SCAN single points in our DFT code, with a search for lower electronic states (95 atoms): 636 s on 8 vCPUs (AMD EPYC 9755).", "the phases, bands and saddle relaxed again in PBEsol, in our DFT code, with steps from PET-MAD (95 atoms): 1,498 s on 8 vCPUs (AMD EPYC 9755).", "tighter PBEsol relaxations of the phases in our DFT code (95 atoms): 152 s on 8 vCPUs (AMD EPYC 9755).", "PBEsol single points in our DFT code, with a search for lower electronic states (95 atoms): 354 s on 8 vCPUs (AMD EPYC 9755).", "the phases, bands and saddle relaxed again in LDA, in our DFT code, with steps from PET-MAD (95 atoms): 1,620 s on 8 vCPUs (AMD EPYC 9755).", "tighter LDA relaxations of the phases in our DFT code (95 atoms): 136 s on 8 vCPUs (Intel Xeon 6975P-C).", "LDA single points in our DFT code, with a search for lower electronic states (95 atoms): 322 s on 8 vCPUs (AMD EPYC 9755).", "HSE06 single points in our DFT code, with a search for lower electronic states (95 atoms): 60 s on one H100.", "r²SCAN+rVV10 single points in our DFT code, with a search for lower electronic states and Berry phases (95 atoms): 2,499 s on 8 vCPUs (AMD EPYC 9755).", "r²SCAN single points in our DFT code, with a search for lower electronic states and Berry phases (95 atoms): 2,303 s on 8 vCPUs (AMD EPYC 9755).", "PBEsol single points in our DFT code, with a search for lower electronic states and Berry phases (95 atoms): 1,388 s on 8 vCPUs (AMD EPYC 9755).", "LDA single points in our DFT code, with a search for lower electronic states and Berry phases (95 atoms): 1,433 s on 8 vCPUs (AMD EPYC 9755).", "r²SCAN+rVV10 single points in our DFT code, with a search for lower electronic states, 2 runs (95 atoms): 198 to 252 s each on 8 vCPUs (AMD EPYC 9755)."]}